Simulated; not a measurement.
{"formula": "La2PdPtZn", "space_group": "P2_1/m", "property": "Bader charges", "method": {"name": "r²SCAN, with Bader's analysis of the density", "program": "our DFT code", "known_error": "In our tests on over 100 crystals, our DFT code's and VASP's mean charges of an element differed by 0.01 e in the median, and by about 0.3 e at most, in perchlorates, where our DFT code's match a calculation with all the electrons."}, "notes": ["Sites are numbered by element in the order of the structure's list, and are given only where an element's atoms differ by 0.05 e or more.", "A Bader charge is not an oxidation state: in a salt it's usually smaller, and in an alloy it also counts how the atoms share the space.", "Our own script averages the atoms' charges, and gives any maximum of the density on a bond between two like atoms of a non-metal or metalloid to those atoms.", "Electrons between the atoms, as in an electride, count as an atom's unless the density has a maximum there.", "The values leave out spin–orbit coupling."], "structure": {"cell": {"a": 7.371, "b": 4.339, "c": 7.995, "beta": 111.6}, "sites": [["La", "2e", 0.0388, 0.25, 0.2034], ["La", "2e", 0.6247, 0.25, 0.358], ["Pd", "2e", 0.6717, 0.25, 0.8463], ["Pt", "2e", 0.0983, 0.25, 0.6175], ["Zn", "2e", 0.3494, 0.25, 0.9481]], "relaxed_in": "r²SCAN", "starting_structure": "a calculated one from the Alexandria database"}, "values": {"mean_charges_e": {"La": 1.42, "Pd": -1.4, "Pt": -1.39, "Zn": -0.04}, "charges_of_unlike_sites_e": {"La1": 1.44, "La2": 1.39}, "mean_basin_volumes_Å3": {"La": 23.5, "Pd": 28.9, "Pt": 25.9, "Zn": 17.1}}, "ground_state": {"method": "r²SCAN", "program": "our DFT code", "energy_above_hull_meV_per_atom": 71, "magnetic_order": "none"}, "run_times": {"this_property": ["Our DFT code, r²SCAN single point with Bader charges (10 atoms, 384 k-points): 23 s on 16 vCPUs (AMD EPYC)."]}}